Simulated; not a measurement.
{"formula": "K3CaCr2O8H", "space_group": "C2/m", "property": "refractive index and optical absorption", "method": {"name": "r²SCAN+U by independent particles, moved to HSE06's gap, without excitons, local fields, phonons or spin–orbit coupling", "program": "dft", "known_error": "We have no test on magnets, and in our tests on 54 other crystals with direct gaps over 1.2 eV, it missed the refractive index measured below the gap by 3% on average."}, "notes": ["The onsets share the error of HSE06's gap. In our tests on 44 magnetic insulators of 3d metals, HSE06 missed the measured gap, mostly an edge of absorption, by 0.7 eV on average, and was usually too wide.", "The remaining notes are on the crystal's structure and ground state.", "r²SCAN+U can choose the wrong magnetic order, or give one to a crystal that really has none."], "caution": "Some of these results are doubtful; see the notes after them.", "structure": {"cell": {"a": 10.183, "b": 5.913, "c": 7.576, "beta": 92.6}, "sites": [["K", "2a", 0, 0, 0], ["K", "4i", 0.3353, 0, 0.3218], ["Ca", "2c", 0, 0, 0.5], ["Cr", "4i", 0.3319, 0, 0.7594], ["O", "4i", 0.1675, 0, 0.7209], ["O", "4i", 0.3818, 0, 0.9807], ["O", "8j", 0.1057, 0.265, 0.3319], ["H", "2b", 0, 0.5, 0]], "relaxed_in": "r²SCAN+U (U = 1 eV on Cr)", "starting_structure": "a calculated one from the Open Quantum Materials Database"}, "values": {"refractive_index_at_long_wavelengths": 1.79, "electronic_permittivity": 3.21, "refractive_index_at_589_nm": 1.85, "refractive_index_at_589_nm_by_polarisation": {"at 20° from c": 1.81, "at 21° from b": 1.83, "nearly perpendicular to the bc plane": 1.9}, "birefringence_at_long_wavelengths": 0.075, "birefringence_at_589_nm": 0.094, "abbe_number": null, "onset_of_direct_absorption_at_1_per_μm_eV": 2.51, "onset_above_band_gap_eV": 0.04, "onset_of_direct_absorption_at_10_per_μm_eV": 4.33, "direct_absorption_at_589_nm_per_μm": 0, "efficiency_of_an_ideal_solar_cell_0.5_μm_thick_by_direct_absorption_percent": 6.0}, "ground_state": {"method": "r²SCAN+U", "program": "dft", "energy_above_hull_meV_per_atom": 67, "magnetic_order": "antiferromagnetic"}, "notes_on_the_results": {"notes": ["Every transition is moved up by 1.80 eV, which makes the least direct gap 2.47 eV, as in HSE06. That is also its band gap.", "The transition across r²SCAN+U's least direct gap is forbidden or nearly so: its Kane energy 2|p|²/m is under 0.01 eV. No transition at that point up to 3.0 eV higher has a mean Kane energy of 1 eV.", "Some polarisation reaches 1 per μm at 2.48 eV, and at 2.60 eV all of them do, a spread of 0.13 eV. The first polarisation lies at 28° from a and the last at 20° from c, 61° apart.", "Up to 9 eV, the mean ε₂, smoothed by 0.1 eV, has peaks of 0.31 at 2.6 eV, 2.0 at 5.0 eV, 1.9 at 6.1 eV and 3.8 at 7.3 eV.", "The mean index rises by 0.0920 from 656 to 486 nm, for an Abbe number of 9.2, which doesn't count, since the crystal absorbs at or near those wavelengths.", "Sunlight (AM1.5G) offers 6.6 mA/cm² above the band gap of 2.47 eV, of which a film 500 nm thick on a mirror, with no reflection at its front, absorbs 3.1. With only the radiative loss of a perfect absorber with that gap, a film's efficiency would be 6.0%. That is as uncertain as the absorption near the edge.", "The shift exceeds the gap that it corrects, so the strength of the absorption near the edge is uncertain. Where that absorption is strong, the index is uncertain too, even at long wavelengths. In a magnet one shift for all transitions is crude, and those within an ion's own shell, which colour many such crystals, are missing.", "The remaining notes are on the crystal's structure and ground state.", "In our tests on oxides of tetravalent or pentavalent Cr, so narrow a gap in r²SCAN with a U was typically a quarter of HSE06's. So it may be several times too narrow, though the only one that we could set against measurement was too wide."]}, "run_times": {"this_property": ["HSE06 single point with band energies (30 atoms, 18 k-points, bands at 7 k-points, spin-polarised): 2.2 min on 16 vCPUs (Intel Xeon).", "r²SCAN+U single point with independent-particle optics (30 atoms, 120 k-points, 239 bands, k·p interpolation between the k-points, spin-polarised): 5.3 min on 16 vCPUs (Intel Xeon).", "r²SCAN+U single point with independent-particle optics (30 atoms, 120 k-points, 1 k-point for the optics, 70 empty bands, spin-polarised): 3.7 min on 16 vCPUs (Intel Xeon).", "Together these used 3.0 vCPU-hours."]}}